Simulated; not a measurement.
{"formula": "KO3", "space_group": "I4/mcm", "property": "electric field gradients and quadrupole couplings", "method": {"name": "r²SCAN", "program": "dft", "known_error": "In our tests on 74 crystals, none a known magnet or with a U, 83 quadrupole couplings lay typically 10% from the measured ones, but small ones can be far off, and in four salts with nearly degenerate d orbitals Fe's Mössbauer splittings were mostly 1.6 to 3 times too large."}, "notes": ["The gradients are for atoms at rest. Vzz is the tensor's principal value of largest size. A coupling is the size of eQVzz/h, for the isotope's tabulated quadrupole moment Q (Stone, IAEA, INDC(NDS)-0833, 2021). A site's number counts its element's sites in the structure's order.", "The gradients are those of the magnetic state, whose order, uneven filling of the orbitals or slight distortion can give a site a gradient or an asymmetry that the structure's symmetry forbids. Where it makes a site's atoms differ, the largest is given. An NQR line leaves out the hyperfine field of that order, which would split it.", "The remaining notes are on the crystal's structure and ground state.", "Where the moments lie on non-metals, the gap in r²SCAN can be far narrower than a hybrid functional's.", "r²SCAN can choose the wrong magnetic order, or give one to a crystal that really has none."], "structure": {"cell": {"a": 8.614, "c": 7.066}, "sites": [["K", "4a", 0, 0, 0.25], ["K", "4b", 0, 0.5, 0.25], ["O", "8h", 0.22, 0.72, 0], ["O", "16k", 0.0665, 0.7507, 0]], "relaxed_in": "r²SCAN", "starting_structure": "a measured one from the Crystallography Open Database"}, "values": {"sites": {"K1": {"Vzz_1e21_V_per_m2": -0.58, "asymmetry": 0.0, "Vzz_axis": "along c", "isotope": "39K", "quadrupole_coupling_size_MHz": 0.849, "highest_NQR_line_MHz": 0.425}, "K2": {"Vzz_1e21_V_per_m2": -0.73, "asymmetry": 0.0, "Vzz_axis": "along c", "isotope": "39K", "quadrupole_coupling_size_MHz": 1.07, "highest_NQR_line_MHz": 0.535}, "O1": {"Vzz_1e21_V_per_m2": 18.5, "asymmetry": 0.65, "isotope": "17O", "quadrupole_coupling_size_MHz": 11.5, "highest_NQR_line_MHz": 3.22}, "O2": {"Vzz_1e21_V_per_m2": 29.0, "asymmetry": 0.47, "isotope": "17O", "quadrupole_coupling_size_MHz": 17.9, "highest_NQR_line_MHz": 5.17}}}, "ground_state": {"method": "r²SCAN", "program": "dft", "energy_above_hull_meV_per_atom": 45, "magnetic_order": "antiferromagnetic"}, "run_times": {"this_property": ["r²SCAN single point with electric field gradients (16 atoms, 144 k-points, spin-polarised): 13 s on 16 vCPUs (AMD EPYC)."]}}